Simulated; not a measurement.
{"formula": "MgSb2F12", "space_group": "P-1", "property": "barrier to an ion's migration", "of": {"ion": "F", "charge": -1, "mechanism": "vacancy", "path": "the easiest"}, "method": {"name": "HSE06 in a supercell, on paths from nudged elastic bands in the learned potential PET-MAD", "program": "The DFT code, with UPET 0.3.1 and ASE 3.30 for the paths", "known_error": "In our tests on 21 barriers of charged defects in insulators, nearly all of them vacancies, HSE06 missed the measured one by 0.16 eV on average and was too low in 17, where r²SCAN missed by 0.13 eV."}, "notes": ["The barrier is the least energy, above the lowest form of one isolated vacancy, at which the hops that were found join into an endless path. The energy to make the vacancy, its binding to other defects, and zero-point motion are left out.", "The potential's own figures come from structures that the learned potential PET-MAD relaxed and DFT didn't. The potential was trained on r²SCAN, and has no notion of charge.", "HSE06 samples the supercell's whole zone with one special k-point.", "The limiting hop is that of DFT's path, and needn't be the one that sets the potential's own barrier.", "An element's sites are numbered in the order in which the structure lists them.", "The search follows a limited number of forms and hops, and can miss a lower path.", "Fixed settings of the search for hops, unless a run says otherwise: BFGS relaxes the defect's forms to 0.015 eV/Å or for 150 steps, whichever comes first. Each hop is first relaxed halfway along, in up to 5 of the roomiest ways past the atoms in between. Only hops that may bear on a barrier, and a few more, get a band, by one of those ways. Another way gets one only if its middle lies below that band's top, so a lower way can be missed. A band starts with 5 to 9 images between its ends, and has springs of 1 eV/Å² and the improved tangent. FIRE moves it to 0.3 eV/Å or for 25 steps, and then, with its top image climbing and looser limits for the others, to 0.04 eV/Å or for 80 steps. A band that passes a resting place is split there. A top image that hasn't settled is then moved on its own, by BFGS. A hop is given up if its ends relax to other places, if over 0.12 eV/Å is left on its top image, or if an atom jumps over 2.2 Å between images. In a larger cell BFGS relaxes each form and saddle to 0.01 eV/Å or for 110 steps, with a saddle kept from moving along its unstable mode, or along its band if none is found. It counts as lost there if its fastest atom's distance to one of its 4 nearest neighbours changes by over 0.3 Å. Any band still running 120 minutes into the search is stopped, and so is any relaxation at 180 minutes.", "Fixed settings of the denser bands in PET-MAD: up to 12 hops that still have no saddle, and may decide the easiest path or the barrier that was asked for, get such bands from two starts, and keep the lower. Those have 7 to 35 images between their ends, whatever number the run has set, and springs of 5 eV/Å². FIRE moves them whole for up to 250 steps, and only then do their top images climb, by BFGS. They are given up 220 minutes into the search, and in this potential the search's other two limits on time are 180 minutes longer than usual.", "Fixed settings of DFT's correction of a hop: it takes up to 10 quasi-Newton steps, which start from the potential's force constants and move no atom over 0.2 Å. They end once the next is predicted to change the energy by under 0.02 eV, or 0.06 after the last that is allowed, and that change is added. A saddle whose first forces reach 0.15 eV/Å (rms) is also tested by a step off it, if any step is left. HSE06 takes its own such steps after the semilocal functional's, from that one's geometry and force constants wherever it has settled the cell.", "The values leave out spin–orbit coupling.", "The remaining notes are on the crystal's structure and ground state.", "The gap of a halide in r²SCAN+rVV10 is typically 25 to 35% too narrow, by our tests."], "caution": "Some of these results are doubtful; see the notes after them.", "values": {"barrier_eV": 0.56, "path_crosses_the_crystal": "along a", "hops_calculated_in_DFT": [{"between": "F5 and F2", "length_Å": 2.83, "saddle_above_the_lowest_form_eV": 0.56}, {"between": "F2 and F2", "length_Å": 2.82, "saddle_above_the_lowest_form_eV": 0.61}], "energy_above_the_lowest_form_eV": {"F5": 0.0, "F6": 0.04, "F2": 0.21, "F4": 0.24, "F3": 0.38}, "neighbours_of_the_moving_ion": {"at_the_limiting_saddle": "1 Sb at 1.93 Å and 6 F at 2.49 to 2.90 Å", "nearest_other_atom_there": "Sb at 2.69 Å", "nearest_Sb_there_had_they_not_moved": "2.37 Å", "nearest_Sb_when_it_is_on_its_lattice_site": "1 at 1.85 Å"}, "by_the_learned_potential_alone": {"barrier_without_size_correction_eV": 0.55, "energies_along_the_limiting_hop_without_size_correction_eV": [0.0, 0.01, 0.05, 0.13, 0.23, 0.34, 0.45, 0.54, 0.59, 0.57, 0.47, 0.4, 0.36, 0.35, 0.39, 0.43, 0.42, 0.37, 0.32, 0.26, 0.21, 0.18, 0.17, 0.15], "limiting_hop_bows_by_Å": 0.4}}, "structure": {"cell": {"a": 4.933, "b": 5.337, "c": 8.507, "alpha": 74.33, "beta": 89.59, "gamma": 63}, "sites": [["Mg", "1a", 0, 0, 0], ["Sb", "2i", 0.2654, 0.5104, 0.7337], ["F", "2i", 0.0092, 0.7339, 0.8724], ["F", "2i", 0.0345, 0.2604, 0.4468], ["F", "2i", 0.0737, 0.26, 0.807], ["F", "2i", 0.4502, 0.7464, 0.0636], ["F", "2i", 0.4575, 0.7456, 0.7112], ["F", "2i", 0.4617, 0.7467, 0.3708]], "relaxed_in": "r²SCAN+rVV10", "starting_structure": "a guess, made by putting other elements into another crystal's structure, and relaxing or resizing it with learned potentials"}, "ground_state": {"method": "r²SCAN+rVV10", "program": "dft", "energy_above_hull_meV_per_atom": 0, "magnetic_order": "none"}, "notes_on_the_results": {"notes": ["The supercell has 60 atoms and repeats every 9.8 Å, with the crystal's lattice held. The vacancy is made by removing F⁻, against a uniform background charge, so no polaron goes with it. The lattice is r²SCAN+rVV10's, and HSE06's own could give another barrier. Nothing is added to HSE06 for the dispersion forces that the ground state's method has. The potential has no notion of charge, so its own energies may be those of another charge.", "As the potential relaxes it in this supercell, without DFT, the vacancy is lowest at F5. It is 0.03 eV higher at F6, 0.15 eV higher at F2, 0.19 eV higher at F4 and 0.33 eV higher at F3. A plain vacancy at F1 isn't stable.", "The path also needs 2 other kinds of hop, with lower saddles, which this calculation left to the potential.", "The barrier isn't corrected for the strain between the defect and its periodic copies, which is often worth 0.1 eV. The potential's correction, from a cell of 300 atoms (14.7 Å), wasn't applied, since its energies shift there against each other by up to 0.17 eV, which for an anion's vacancy may come from a change of its charge in the potential, and not from strain. With the larger cell's energies, the potential's own barrier would go from 0.55 to 0.44 eV. No elastic band was run there, and its forms and saddles were only relaxed again, so one of them may have turned into another. By a sum over point charges, the charge's interaction with its copies makes the barrier too high by about 0.6 eV divided by the static permittivity, which wasn't calculated.", "In the potential, and before any correction for the cell's size, the limiting hop has a resting place on the way, 0.25 eV below the saddle.", "For comparison, r²SCAN+rVV10 by the DFT code puts the limiting saddle 0.57 eV above the same form of the vacancy, in the same supercell, where HSE06 has 0.56.", "On the vacancy as r²SCAN+rVV10 had relaxed it, HSE06 found forces of 0.24 eV/Å (rms), and took 1 step, which moved atoms by up to 0.05 Å. On the saddle as r²SCAN+rVV10 had relaxed it, HSE06 found forces of 0.24 eV/Å (rms), and took 1 step, which moved atoms by up to 0.05 Å.", "Of 40 candidate hops, the potential has a finished band for 32. With no correction for the cell's size, it has the limiting hop's top at 0.59 eV. The lowest hops that this calculation left to the potential are one from F6 to F4, of 2.61 Å along c, with its top at 0.21 eV; one from F5 to F6, of 2.75 Å, at 0.21 eV; one from F6 to F2, of 2.76 Å, at 0.22 eV. Those with no finished band include one from F6 to F3, of 3.07 Å, whose roughly relaxed middle lies at 0.83 eV (though its saddle is probably over 0.91).", "HSE06's barrier was sought only for the easiest path. In the semilocal functional, the easiest path takes 0.57 eV, and joining hops into one network in all three directions takes 0.78 eV, by a calculation that rests partly on structures which only the potential relaxed.", "To the potential this lattice is squeezed, with a mean pressure of 1.1 GPa, which can shift its own values.", "In the supercell the potential has 0.55 eV for the saddle that limits its own easiest path, and on the same structures, with no atom moved, a second potential, PET-OMat, has 0.52 eV."]}, "run_times": {"this_property": ["HSE06 single point, 17 runs: from 7 s (15 atoms, 18 k-points) to 27 s (59 atoms, 1 k-point, charged cell) on 16 vCPUs (AMD EPYC), summing to 6.0 min.", "r²SCAN+rVV10 single point, 18 runs: from 9 s to 21 s (both of those: 59 atoms, 1 k-point, charged cell) on 4 vCPUs, summing to 3.8 min.", "The learned potential PET-MAD, relaxations and nudged elastic bands for a vacancy's hops, then single points of the smaller cell in PET-OMat (59 atoms, at least 32 paths, minima and saddles relaxed again with 299 atoms): 4.4 h on 16 vCPUs (AMD EPYC).", "The learned potential PET-MAD, finite-difference Hessian to precondition DFT's steps, 7 runs (59 atoms): 41 to 59 s each on 4 vCPUs, summing to 5.5 min.", "Together these used 73 vCPU-hours."]}}